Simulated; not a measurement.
{"formula": "InGa7As8", "space_group": "F-43m", "property": "point defect", "of": {"defect": "Sn on In's site"}, "method": {"name": "r²SCAN supercell at one k-point, searched from several starting structures in PBEsol, corrected for its size, and set against HSE06's band edges", "program": "VASP 6.6.1, with our DFT code for the band edges and the permittivity, and pydefect 0.10.1 for the correction", "known_error": "Twenty donors' levels were 0.15 eV from measured ones on average, but the seven deeper than 0.1 eV were 0.4 off and the worst 1.4; formation energies were 0.5 eV off for Schottky and Frenkel pairs, nearly all in halides, and a like calculation of neutral oxygen vacancies was 0.8 eV off."}, "notes": ["Charges from +1 to −1 were calculated, in a supercell of 64 atoms whose images lie 11.4 Å apart. There, at one mean-value k-point, away from Γ, VASP relaxed seven defect structures with PBEsol, and then, with r²SCAN, the best at each charge that the defect held. A relaxation stops, often at its first step in the second functional, once it is predicted to gain under 4 meV more in the first or 8 meV in the second, and that gain is counted. One that runs out of steps may have up to 50 meV left. The size correction (after Kumagai and Oba) uses a static permittivity of 14.1.", "A DX centre isn't ruled out, since the search has missed that deep state of charge −1 in other such donors. Only the nearest neighbours are listed, so longer bonds may be left out."], "values": {"host_band_gap_eV": 1.05, "stable_charges": [1, 0], "further_charges_may_be_stable": true, "transition_levels": [{"charges": "+1/0", "above_valence_band_eV": 1.05, "below_conduction_band_eV": 0.0, "kind": "shallow donor"}], "formation_energy_with_fermi_level_at_valence_band_top_eV": {"+1": -0.66, "0": 0.39}, "formation_energy_with_fermi_level_in_mid_gap_eV": -0.14, "growth_for_these_energies": {"favours_the_defect": "most", "chemical_potentials_from_elements_at_0_K_eV": {"Sn": -0.15, "In": -0.78}, "in_equilibrium_with": ["the phases into which the crystal would decompose, in its place", "solid GaAs from the Materials Project", "solid SnAs (structure by analogy)"]}}, "structure": {"cell": {"a": 11.448}, "sites": [["In", "4a", 0, 0, 0], ["Ga", "4b", 0.5, 0.5, 0.5], ["Ga", "24g", 0.0001, 0.25, 0.25], ["As", "16e", 0.1298, 0.1298, 0.1298], ["As", "16e", 0.625, 0.625, 0.625]], "relaxed_in": "r²SCAN", "starting_structure": "an ordered model of a disordered alloy, made by putting other elements into a structure from the Materials Project or the Crystallography Open Database and relaxing it with the learned potential PET-OMat"}, "ground_state": {"method": "r²SCAN", "program": "our DFT code", "energy_above_hull_meV_per_atom": 14, "magnetic_order": "none"}, "notes_on_the_results": {"notes": ["Aligned by the mean electrostatic potential, HSE06's valence-band top lies 0.16 eV below r²SCAN's, and its conduction-band bottom 0.23 eV above r²SCAN's, whose gap is 0.66 eV with the supercell's settings. Unless it is said below, a deep level stays put while those edges move, so its depth changes by that edge's shift.", "The level (+1/0) is shallow: no deeper state of its electron was found by a search that began in PBEsol, and a hydrogen-like model with a calculated band mass of 0.069 free-electron masses binds it by under 0.01 eV.", "At a charge of +1, it has 4 As at 2.58 Å, where In had 4 As at 2.57 Å.", "These energies put the crystal 14 meV per atom above its competing phases of other formulas, which is within the functional's error, so it is taken as level with them, which narrows the chemical potentials' range or fixes them.", "With the Fermi level less than 0.66 eV above the valence-band top its energy is below zero, so it would form until it had pushed the Fermi level back.", "The remaining notes are on the crystal's structure and ground state.", "At its size, the gap in r²SCAN is typically 20 to 40% too narrow, by our tests, and can be under half the real one."]}, "run_times": {"this_property": ["Our DFT code, r²SCAN single point (16 atoms, 3×3×3 k-mesh): 6 s on 4 vCPUs (AMD EPYC).", "Our DFT code, HSE06 single point (16 atoms, 4×4×4 k-mesh): 68 s on 16 vCPUs (AMD EPYC).", "Our DFT code, r²SCAN single point with band energies (16 atoms, 4×4×4 k-mesh, bands at 4 k-points): 10 s on 4 vCPUs (AMD EPYC).", "Our DFT code, r²SCAN DFPT Γ-point phonons, permittivity and Born charges with their ground state (16 atoms, 5×5×5 k-mesh, 5×5×5 k-mesh for the density and further k-points of its own for the field's response): 1.9 min on 16 vCPUs (AMD EPYC).", "pydefect, finite-size charge corrections, 6 runs: 2 to 3 s each on 4 vCPUs, summing to 14 s.", "Its runs, timed or not, include those on the perfect crystal, and any on an element, but not those behind its hull of competing phases."]}}